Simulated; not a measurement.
{"property": "formation energy and charge levels of a defect in a 2D semiconductor or insulator", "host": "monolayer GaSe (GaSe type)", "formula": "GaSe", "defect": "P on a site of Ga", "symbol": "P_Ga", "series": ["Atoms on a site of Ga, in monolayer GaSe, with what is put in changing", "Monolayers with P on the site of a cation, with the host changing"], "method": "Plane-wave PAW DFT in our DFT code, on a free-standing monolayer that repeats only in its plane, with no symmetry and no vibrations. r²SCAN+rVV10 made 85 rough relaxations in a cell of 48 sites at one k-point, from different sites, remade bonds, random moves and net spins, and from the lowest neutral shapes among 120 relaxations in a learned potential. The search had no starts from the learned potential PET-MAD. In 3,051 other cases its starts gave a neutral form over 0.1 eV (4% of a typical gap) below the other first starts' in 1.0%, and such a form of another defect in 2.4%. That test covered only neutral states. r²SCAN+rVV10 relaxed the lowest few at each charge in the main cell of 144 sites at Γ, and HSE06, which has no dispersion here, relaxed the lowest few of those, and each charge's shape at the next. r²SCAN+rVV10 also tried HSE06's lowest. rev-vdW-DF2 relaxed only r²SCAN+rVV10's lowest, or failing that HSE06's. Each of these three functionals has its own lattice, which is held. Forces were brought under 0.025 eV/Å. The charges from −2 to +2 were tried. The screened hybrid is a single point on HSE06's structure. It is r²SCAN with a share of exact exchange that follows the sheet's calculated screening, from 13% at short range to 100% at long range. Spin–orbit coupling is only in the values that name it, which are single points with any moment along the normal. Each listed charge's lowest state in the main cell was tested by our DFT code's search for lower electronic states. A charged cell is corrected to a lone defect by our own form of the dielectric-slab correction (after Komsa and others, Phys. Rev. X 4, 031044), with r²SCAN+rVV10's static polarisabilities and the far atoms' potentials.", "lab_check_and_known_error": "This kind missed its lab check for levels, sites and ionisation energies, and passed it for the type of doping. The levels were measured by tunnelling in Mo and W dichalcogenides on substrates, while these sheets are free, and are themselves uncertain by 0.1 to 0.35 eV. With spin–orbit shifts added, HSE06's one-electron levels missed 21 measured depths by 0.30 eV on average (14% of the gap, against a mark of 10%), mostly by being shallower, and ordered 87% of clearly different pairs rightly. Its charge transition levels missed 12 by 0.29 eV (15%), the screened hybrid's by 0.27 (14%), and both ordered only 55% rightly. HSE06 had the measured type of doping in 24 of 26 cases, and the site, shape or spin in 10 of 14, some of them measured on thicker crystals, and two hosts' ionisation energies missed by 3% on average. Before doubtful measurements were set aside those were 25 of 29, 10 of 15 and, for three hosts, 6%. No formation energy was checked against a measurement. In r²SCAN+rVV10, and mostly in Mo and W dichalcogenides, a cell about twice as large moved formation energies and levels by 0.02 eV on average (under 1% of the mean energy or gap), though a shallow carrier's can move by 0.2. In that functional VASP repeated 49 formation energies to 0.02 eV on average (0.7% of their mean size), and 99 levels to under 0.01 eV (0.3% of the gap). In 59 cases from across this kind, a search with three times the starts found an HSE06 state that was over 0.1 eV lower (4% of a typical gap) at 10 of 195 charges, by up to 0.85 eV, though at none in a Mo or W dichalcogenide.", "definitions": "A defect counts as named while its guests stay near their sites and no other atom leaves its own by most of a bond. Other defects of the same atoms, such as swaps, weren't searched in full. Charge transition levels are thermodynamic, between the lowest shapes and spins found at each charge, and include the weakly screened energy of charging a sheet in vacuum. Of the band gaps, only the screened hybrid's and G₀W₀'s have that energy too, so a level just beyond another method's edge (a negative depth) can be inside a free sheet's gap. The screened hybrid's depths can be a few tenths of an eV too large, as its gap is mostly wider than G₀W₀'s and lacks spin–orbit coupling. A substrate or a dielectric would narrow the gap, and make donors and acceptors shallower. A carrier spreads over the cell if its mean weight on the outer half of the atoms is over 60% of that on all. A charge that is only such a carrier isn't counted, and a method that doesn't hold a charge has no value for its levels. A defect that is positive at mid-gap acts as a donor, and one that is negative as an acceptor, while a neutral one may still be a deep trap. There two charges are given where a level lies within 0.1 eV, and a neutral defect's spread carrier counts as given up. The screening length is 2π times the in-plane polarisability. One-electron levels are Kohn–Sham eigenvalues above that method's valence band, aligned by the far atoms with no charge correction. They're among the ten bands on either side of the last filled one, less those that spread over the cell. Without spin or spin–orbit coupling each holds two electrons. HSE06's solid reservoirs have r²SCAN+rVV10's cells, which are scaled to its own minimum unless they hold layers, chains or molecules. In a limit that is rich in one of the host's elements, the monolayer sets the other's, and no further compound is considered. A method in which the monolayer is unstable against its elements has no such limits. Heights count from the bent sheet, and nearest atoms are in Å from the defect's middle, with z along the normal. Moments are Hirshfeld's. A small v is a vacancy.", "notes": ["P_Ga(-2) fits the model of its charge poorly, so its correction is less sure.", "In HSE06 the charge -1 is stable over less than 0.15 eV, which is within the method's error."], "host_values": {"lattice_constants_Å": {"HSE06": [3.776], "r²SCAN+rVV10": [3.751], "rev-vdW-DF2": [3.793]}, "bonds_in_HSE06_Å": {"Ga–Ga": [2.46], "Ga–Se": [2.47]}, "band_gap_eV": {"HSE06": 2.85, "screened hybrid": 3.74, "r²SCAN+rVV10": 2.59, "rev-vdW-DF2": 1.86, "r²SCAN+rVV10 with spin–orbit coupling": 2.57, "G₀W₀ from r²SCAN, on HSE06's structure": 3.68}, "valence_band_from_the_vacuum_eV": {"HSE06": -6.31, "screened hybrid": -6.79, "r²SCAN+rVV10": -6.08, "rev-vdW-DF2": -6.02, "r²SCAN+rVV10 with spin–orbit coupling": -6.06}, "static_screening_length_in_r²SCAN+rVV10_Å": 37.5, "carriers_trapped_by_the_perfect_sheet": {"about": "In the same cells and methods, the sheet with no defect was searched for a pair of holes or of electrons that traps itself, from joined atoms and broken bonds, and in HSE06 for a single carrier, from a few distortions. A positive depth means that they are lower trapped than in the band, and a negative one that the state is metastable. No barrier to trapping was calculated, and none of this was checked against a measurement.", "states": [{"carriers": "two electrons", "structure_in_HSE06": "One Ga lies 0.44 Å inwards and 0.91 Å sideways from a site of Ga, with 2 Ga at 2.42 and 2.65 Å and 2 Se at 2.49 Å. From it, that site's other neighbours are 1 Se at 3.48 Å. One Ga lies 0.45 Å inwards and 0.92 Å sideways from a site of Ga, with 2 Ga at 2.42 and 2.65 Å and 2 Se at 2.48 and 2.50 Å. From it, that site's other neighbours are 1 Se at 3.50 Å. Those two sites are 4.51 Å apart.", "transition": "(0/-2)", "below_the_conduction_band_eV": {"HSE06": -0.55, "screened hybrid": -0.11, "r²SCAN+rVV10": -0.57}}, {"carriers": "a hole", "structure_in_HSE06": "No bond is made or broken. The largest moment is 0.08 μB, on Se.", "transition": "(+1/0)", "above_the_valence_band_eV": {"HSE06": -0.27, "screened hybrid": 0.17}}, {"carriers": "two holes", "structure_in_HSE06": "Of the host's atoms, these have drawn apart: Ga–Ga from 2.46 to 4.26 Å.", "transition": "(+2/0)", "above_the_valence_band_eV": {"HSE06": -0.57, "screened hybrid": -0.21, "r²SCAN+rVV10": -0.91}}]}, "formation_energy_eV_per_formula_unit": {"HSE06": -1.42, "r²SCAN+rVV10": -1.26, "rev-vdW-DF2": -1.06}}, "formation_energy_when_neutral_eV": {"from black P and solid Ga (Cmce)": {"HSE06": 2.44, "r²SCAN+rVV10": 2.45, "rev-vdW-DF2": 2.19}, "on the two limits": "They are lower bounds, since a guest's own compounds with the host's elements may form first, which can raise them by several eV.", "Ga-rich, with P from black P": {"HSE06": 2.44, "r²SCAN+rVV10": 2.45, "rev-vdW-DF2": 2.19}, "Se-rich, with P from black P": {"HSE06": 1.02, "r²SCAN+rVV10": 1.19, "rev-vdW-DF2": 1.14}}, "charge_with_the_Fermi_level_at_mid_gap": {"HSE06": "0", "screened hybrid": "0", "r²SCAN+rVV10": "0", "rev-vdW-DF2": "0"}, "charges_stable_within_the_gap": {"HSE06": [2, 1, 0, -1, -2], "screened hybrid": [2, 1, 0, -1, -2]}, "charge_transition_levels": [{"transition": "(+2/+1)", "from_the_vacuum_eV": {"HSE06": -6.03, "screened hybrid": -6.18, "r²SCAN+rVV10": -6.1, "rev-vdW-DF2": -6.14, "r²SCAN+rVV10 with spin–orbit coupling": -6.1}, "above_the_valence_band_eV": {"HSE06": 0.28, "screened hybrid": 0.61, "r²SCAN+rVV10": -0.02, "rev-vdW-DF2": -0.12, "r²SCAN+rVV10 with spin–orbit coupling": -0.05}, "below_the_conduction_band_eV": {"HSE06": 2.57, "screened hybrid": 3.12, "r²SCAN+rVV10": 2.61, "rev-vdW-DF2": 1.98, "r²SCAN+rVV10 with spin–orbit coupling": 2.61}}, {"transition": "(+1/0)", "from_the_vacuum_eV": {"HSE06": -5.79, "screened hybrid": -5.83, "r²SCAN+rVV10": -5.74, "rev-vdW-DF2": -5.81, "r²SCAN+rVV10 with spin–orbit coupling": -5.74}, "above_the_valence_band_eV": {"HSE06": 0.52, "screened hybrid": 0.96, "r²SCAN+rVV10": 0.34, "rev-vdW-DF2": 0.2, "r²SCAN+rVV10 with spin–orbit coupling": 0.32}, "below_the_conduction_band_eV": {"HSE06": 2.32, "screened hybrid": 2.78, "r²SCAN+rVV10": 2.25, "rev-vdW-DF2": 1.66, "r²SCAN+rVV10 with spin–orbit coupling": 2.25}}, {"transition": "(0/-1)", "from_the_vacuum_eV": {"HSE06": -3.79, "screened hybrid": -3.9, "r²SCAN+rVV10": -3.87, "rev-vdW-DF2": -3.95, "r²SCAN+rVV10 with spin–orbit coupling": -3.87}, "above_the_valence_band_eV": {"HSE06": 2.52, "screened hybrid": 2.89, "r²SCAN+rVV10": 2.21, "rev-vdW-DF2": 2.06, "r²SCAN+rVV10 with spin–orbit coupling": 2.19}, "below_the_conduction_band_eV": {"HSE06": 0.32, "screened hybrid": 0.85, "r²SCAN+rVV10": 0.38, "rev-vdW-DF2": -0.2, "r²SCAN+rVV10 with spin–orbit coupling": 0.38}}, {"transition": "(-1/-2)", "from_the_vacuum_eV": {"HSE06": -3.64, "screened hybrid": -3.64, "r²SCAN+rVV10": -3.58, "rev-vdW-DF2": -3.75, "r²SCAN+rVV10 with spin–orbit coupling": -3.58}, "above_the_valence_band_eV": {"HSE06": 2.67, "screened hybrid": 3.15, "r²SCAN+rVV10": 2.5, "rev-vdW-DF2": 2.26, "r²SCAN+rVV10 with spin–orbit coupling": 2.48}, "below_the_conduction_band_eV": {"HSE06": 0.17, "screened hybrid": 0.58, "r²SCAN+rVV10": 0.09, "rev-vdW-DF2": -0.4, "r²SCAN+rVV10 with spin–orbit coupling": 0.09}}], "agreement_of_the_methods": "HSE06, r²SCAN+rVV10 and rev-vdW-DF2 agree on the sign of the formation energy from the elements, and span 0.26 eV, or 11% of the largest. HSE06, screened hybrid, r²SCAN+rVV10 and rev-vdW-DF2 agree on its charge at mid-gap. From the vacuum, the 4 functionals' (+2/+1) levels span 0.15 eV, or 5% of HSE06's gap. From the vacuum, the 4 functionals' (+1/0) levels span 0.09 eV, or 3% of HSE06's gap. From the vacuum, the 4 functionals' (0/-1) levels span 0.16 eV, or 6% of HSE06's gap. From the vacuum, the 4 functionals' (-1/-2) levels span 0.17 eV, or 6% of HSE06's gap.", "states": [{"charge": 2, "method": "HSE06", "net_spin_μB": 0, "structure": "One P lies on a site of Ga, with 3 Se at 2.27 Å and 1 Ga at 2.53 Å.", "Bader_charges_e": ["P +0.19"], "one_electron_levels_in_the_gap_eV": {"HSE06": ["1.95: empty, 59% on Se, 25% on Ga, 16% on P", "2.38 (×2): empty, 43% on Se, 32% on Ga, 24% on P", "2.71: empty, 51% on Ga, 45% on Se, 5% on P"], "r²SCAN+rVV10 with spin–orbit coupling": ["1.43 (×2): empty", "1.84 (×4): empty", "2.31 (×2): empty", "2.45 (×4): empty"]}, "charge_correction_eV": 2.91, "nearest_atoms": ["P 0.00 0.00 1.14", "Se 1.75 -1.01 2.17", "Se 0.00 2.02 2.17", "Se -1.75 -1.01 2.17", "Ga 0.00 0.00 -1.39"]}, {"charge": 1, "method": "HSE06", "net_spin_μB": 1, "structure": "One P lies 0.09 Å inwards and 0.07 Å sideways from a site of Ga, with 2 Se at 2.27 Å and 1 Ga at 2.44 Å. From it, that site's other neighbours are 1 Se at 2.79 Å.", "largest_moments_μB": ["Se 0.45", "P 0.26", "Ga 0.06"], "Bader_charges_e": ["P +0.05"], "one_electron_levels_in_the_gap_eV": {"HSE06": ["0.36: up, filled, 58% on Se, 27% on P, 15% on Ga", "2.47: up, empty, 50% on Se, 31% on Ga, 20% on P", "2.67: up, empty, 41% on Se, 37% on Ga, 22% on P", "1.68: down, empty, 60% on Se, 21% on P, 18% on Ga", "2.56: down, empty, 48% on Se, 34% on Ga, 19% on P", "2.74: down, empty, 41% on Ga, 41% on Se, 18% on P"], "r²SCAN+rVV10 with spin–orbit coupling": ["0.38: filled", "1.24: empty", "1.96: empty", "2.07: empty", "2.13: empty", "2.24: empty", "2.50: empty"]}, "charge_correction_eV": 0.73, "nearest_atoms": ["P 0.00 0.00 1.10", "Se 0.01 2.02 2.14", "Se 1.76 -1.00 2.14", "Ga 0.06 0.03 -1.33", "Se -2.08 -1.20 2.53", "Ga 3.81 0.05 1.10", "Ga 1.95 3.28 1.10", "Ga 1.78 -3.38 1.16", "Ga -2.04 3.23 1.16", "Ga -2.00 -3.32 1.31", "Ga -3.88 -0.07 1.31"]}, {"charge": 0, "method": "HSE06", "net_spin_μB": 0, "structure": "One P lies 0.54 Å inwards and 1.21 Å sideways from a site of Ga, with 2 Se at 2.29 Å and 1 Ga at 2.35 Å. From it, that site's other neighbours are 1 Se at 3.80 Å.", "Bader_charges_e": ["P -0.10"], "one_electron_levels_in_the_gap_eV": {"HSE06": ["0.20: filled, 68% on Se, 24% on Ga, 7% on P", "2.72: empty, 52% on Se, 38% on Ga, 10% on P"], "r²SCAN+rVV10 with spin–orbit coupling": ["0.26 (×2): filled", "2.31 (×2): empty"]}, "nearest_atoms": ["P 0.52 0.30 0.65", "Se 1.27 -1.28 2.12", "Se -0.47 1.74 2.12", "Ga -0.54 -0.31 -1.35", "Se -2.40 -1.39 2.39", "Ga 1.46 3.07 1.22", "Ga 3.38 -0.27 1.22", "Ga 3.30 -0.28 -1.23", "Ga 1.41 3.00 -1.23", "Se 1.40 -1.40 -2.38", "Se -0.51 1.91 -2.38", "Se 3.29 1.90 2.39", "Ga -2.46 -3.50 1.31", "Ga -4.26 -0.38 1.31", "Ga -2.49 2.93 1.13", "Ga 1.29 -3.62 1.13"], "next_states_found": [{"higher_by_eV": {"HSE06": 0.2}, "net_spin_μB": 0, "structure": "One P lies 0.21 Å inwards from a site of Ga, with 2 Se at 2.30 Å and 1 Ga at 2.38 Å. From it, that site's other neighbours are 1 Se at 3.32 Å. The sheet bends by 0.2 Å across the cell."}]}, {"charge": -1, "method": "HSE06", "net_spin_μB": 1, "structure": "One P lies 0.57 Å inwards and 1.10 Å sideways from a site of Ga, with 1 Se at 2.29 Å and 1 Ga at 2.31 Å. From it, that site's other neighbours are 2 Se at 2.85 and 3.76 Å.", "largest_moments_μB": ["P 0.42", "Se 0.32", "Se 0.07"], "Bader_charges_e": ["P -0.28"], "one_electron_levels_in_the_gap_eV": {"HSE06": ["0.05: up, filled, 64% on Se, 36% on Ga", "0.12: up, filled, 61% on Se, 36% on Ga", "0.40: up, filled, 64% on Se, 22% on Ga, 15% on P", "1.07: up, filled, 51% on Se, 35% on P, 14% on Ga", "0.06: down, filled, 64% on Se, 35% on Ga", "0.14: down, filled, 63% on Se, 34% on Ga", "0.53: down, filled, 58% on Se, 22% on P, 21% on Ga", "2.47: down, empty, 47% on Se, 32% on P, 21% on Ga"], "r²SCAN+rVV10 with spin–orbit coupling": ["0.05 (×2): filled", "0.13 (×2): filled", "0.48: filled", "0.58: filled", "1.08: filled", "2.04: empty"]}, "charge_correction_eV": 0.73, "nearest_atoms": ["P 0.48 0.27 0.66", "Se 1.29 -1.30 2.11", "Ga -0.39 -0.36 -1.38", "Se -2.36 -1.39 2.47", "Se -0.49 2.08 2.63", "Ga 3.33 -0.27 1.17", "Ga 1.34 3.01 1.35", "Ga 1.39 2.99 -1.11", "Ga 3.29 -0.29 -1.28", "Se -0.48 1.92 -2.34", "Se 3.31 1.89 2.37", "Ga -4.16 -0.34 1.37", "Ga -2.40 -3.45 1.31", "Ga -2.31 2.99 1.36", "Ga 1.35 -3.56 1.08", "Se 1.50 -1.43 -2.57"], "next_states_found": [{"higher_by_eV": {"HSE06": 0.07}, "net_spin_μB": 1, "structure": "One P lies 0.38 Å inwards and 0.46 Å sideways from a site of Ga, with 1 Se at 2.29 Å and 1 Ga at 2.32 Å. From it, that site's other neighbours are 2 Se at 2.95 and 3.24 Å. The sheet bends by 0.2 Å across the cell."}]}, {"charge": -2, "method": "HSE06", "net_spin_μB": 0, "structure": "One P lies 0.46 Å inwards and 0.56 Å sideways from a site of Ga, with 1 Se at 2.30 Å and 2 Ga at 2.30 and 2.46 Å. From it, that site's other neighbours are 2 Se at 3.32 and 3.52 Å. Of the host's atoms, these have drawn apart: Ga–Se from 2.47 to 3.25 Å. The sheet bends by 0.3 Å across the cell.", "Bader_charges_e": ["P -0.42"], "one_electron_levels_in_the_gap_eV": {"HSE06": ["0.11: filled, 62% on Se, 33% on Ga, 5% on P", "0.17: filled, 64% on Se, 35% on Ga", "0.40: filled, 75% on Se, 21% on Ga, 5% on P", "0.79: filled, 72% on Se, 18% on Ga, 9% on P", "0.91: filled, 53% on Se, 29% on P, 18% on Ga"], "r²SCAN+rVV10 with spin–orbit coupling": ["0.12 (×2): filled", "0.17 (×2): filled", "0.47 (×2): filled", "0.87 (×2): filled", "0.97 (×2): filled"]}, "charge_correction_eV": 2.93, "nearest_atoms": ["P 0.00 0.00 0.80", "Se 1.33 -1.39 2.05", "Ga -0.16 -0.40 -1.45", "Ga 1.11 2.15 1.24", "Se -2.43 -1.62 2.77", "Se -0.40 2.38 3.08", "Ga 3.39 -0.43 1.10", "Ga -4.04 -0.45 1.48", "Ga -2.14 2.89 1.57", "Ga -2.34 -3.52 1.37", "Ga 1.39 2.90 -1.09", "Se -0.45 1.84 -2.42", "Ga 1.40 -3.65 1.04"]}], "lowest_neutral_shapes_of_the_search": [{"method": "r²SCAN+rVV10, roughly, in the small cell", "above_the_lowest_eV": 0.0, "net_spin_μB": 0, "structure": "One P lies 0.53 Å inwards and 1.19 Å sideways from a site of Ga, with 2 Se at 2.30 Å and 1 Ga at 2.34 Å. From it, that site's other neighbours are 1 Se at 3.76 Å."}, {"method": "r²SCAN+rVV10, roughly, in the small cell", "above_the_lowest_eV": 0.19, "net_spin_μB": 0, "structure": "One P lies 0.23 Å inwards from a site of Ga, with 2 Se at 2.31 Å and 1 Ga at 2.36 Å. From it, that site's other neighbours are 1 Se at 3.25 Å. The sheet bends by 0.2 Å across the cell."}, {"method": "r²SCAN+rVV10, roughly, in the small cell", "above_the_lowest_eV": 0.7, "net_spin_μB": 0, "structure": "One Ga lies 0.98 Å inwards and 0.83 Å sideways from a site of Ga, with 1 P at 2.25 Å and 3 Se at 2.42, 2.49 and 2.77 Å. From it, that site's other neighbours are 1 Se at 3.41 Å. One P lies in the sheet's middle plane, in a hollow, with 1 Ga at 2.25 Å and 2 Se at 2.30 and 2.35 Å. A site of Ga is empty, and around it Se–Se is 3.49, 3.72 and 3.76 Å, against 3.75 Å in the perfect sheet. Those two sites are 2.44 Å apart, one above the other."}], "run_times": ["r²SCAN+rVV10 single point in our DFT code (48 atoms): 17 s on 4 vCPUs (AMD EPYC).", "r²SCAN+rVV10 rough relaxations of the search, up to eight in turn, in our DFT code, 17 runs (48 atoms): 81 to 1,012 s each on 4 vCPUs (AMD EPYC 9755).", "relaxations with a learned potential, and not DFT (48 atoms): 6 s on one shared H100.", "r²SCAN+rVV10 single point in our DFT code, 7 runs (144 atoms): 64 to 291 s each on 16 vCPUs (AMD EPYC, AMD EPYC 9755, Intel Xeon 6975P-C, Intel Xeon Platinum 8488C).", "r²SCAN+rVV10 relaxation in our DFT code, 8 runs (144 atoms): 188 to 494 s each on 16 vCPUs (AMD EPYC 9755).", "HSE06 single point in our DFT code (144 atoms): 14 s on one H200.", "HSE06 relaxation in our DFT code, 15 runs (144 atoms): 17 to 52 s each on one H100.", "HSE06 search for a lower electronic state in our DFT code, 6 runs (144 atoms): 44 to 62 s each on one H100.", "r²SCAN+rVV10 search for a lower electronic state in our DFT code, 6 runs (144 atoms): 358 to 747 s each on 16 vCPUs (AMD EPYC 9755).", "screened hybrid single point in our DFT code (144 atoms): 48 s on one H200.", "screened hybrid single point with a search for a lower electronic state in our DFT code, 5 runs (144 atoms): 58 to 148 s each on one H100.", "rev-vdW-DF2 single point in our DFT code (144 atoms): 47 s on 16 vCPUs (AMD EPYC).", "rev-vdW-DF2 relaxation with a search for a lower electronic state in our DFT code, 5 runs (144 atoms): 201 to 680 s each on 16 vCPUs (AMD EPYC 9755).", "r²SCAN+rVV10 spin–orbit single point in our DFT code (144 atoms): 16 s on one H200.", "r²SCAN+rVV10 spin–orbit single point with a search for a lower electronic state in our DFT code, 5 runs (144 atoms): 16 to 54 s each on one H100."]}